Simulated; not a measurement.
{"formula": "Sr2CoTcO6", "space_group": "P-1", "property": "effective masses", "method": {"name": "r²SCAN+U without spin–orbit coupling or phonons, as the bare bands' conductivity masses, averaged over each edge's carriers at 300 K", "program": "The DFT code and BoltzTraP2 26.3.1"}, "notes": ["A carrier's mass is the harmonic mean over directions.", "The distance to the next band is the least at one k-point, among the states within 0.1 eV of the edge.", "The moments are held in their order, which a real crystal may have lost at 300 K. Another order, even of nearly the same energy, can halve or double a heavy mass.", "These masses can depend strongly on the U, and with the same U two codes differed by a quarter in one of our tests. Real carriers in such a crystal may hop as small polarons, which are left out.", "The remaining notes are on the crystal's structure and ground state.", "r²SCAN+U can choose the wrong magnetic order, or give one to a crystal that really has none.", "With a U, an order of the d orbitals can distort a crystal far more than it really does."], "caution": "Some of these results are doubtful; see the notes after them.", "structure": {"cell": {"a": 5.504, "b": 5.52, "c": 5.557, "alpha": 119.1, "beta": 119.24, "gamma": 90.36}, "sites": [["Sr", "2i", 0.2518, 0.7502, 0.5019], ["Co", "1a", 0, 0, 0], ["Tc", "1e", 0.5, 0.5, 0], ["O", "2i", 0.2228, 0.2974, 0.9966], ["O", "2i", 0.2525, 0.2728, 0.5195], ["O", "2i", 0.3027, 0.7907, 0.0195]], "relaxed_in": "r²SCAN+U (U = 2.3 eV on Co)", "starting_structure": "a calculated one, made by putting other elements into a structure from the Materials Project or the Crystallography Open Database and relaxing it with the learned potential PET-OMat"}, "values": {"electron_mass_mₑ": 3.4, "electron_masses_by_direction_mₑ": {"at 2° from a": 1.9, "at 11° from b": 4.1, "at 11° from the normal to the ab plane": 7.6}, "electron_density_of_states_mass_mₑ": 6.4, "effective_density_of_conduction_states_at_300_K_per_cm3": 4.1e+20, "distance_to_the_next_conduction_band_of_its_spin_eV": 0.01, "hole_mass_mₑ": 4.3, "hole_masses_by_direction_mₑ": {"at 9° from [1−10]": 2.5, "at 9° from the normal to the ab plane": 4.5, "at 3° from [110]": 14}, "hole_density_of_states_mass_mₑ": 7.0, "effective_density_of_valence_states_at_300_K_per_cm3": 4.6e+20, "distance_to_the_next_valence_band_of_its_spin_eV": 0.68}, "ground_state": {"method": "r²SCAN+U", "program": "dft", "energy_above_hull_meV_per_atom": 0, "magnetic_order": "antiferromagnetic"}, "notes_on_the_results": {"notes": ["The gap of these bands, 0.25 eV, is well under HSE06's, 1.38, but HSE06 can overstate the gaps of such compounds, so either may be the nearer.", "The real crystal may be a metal, without these band edges.", "The magnetic cell is twice as large as the crystal's primitive cell. That folds the bands, so the next band can be the same one, brought from another wavevector.", "The remaining notes are on the crystal's structure and ground state.", "The crystal's relaxation began in space group I4/m with 10 atoms in the primitive cell, and didn't keep that symmetry.", "The crystal has moments on Tc, which has no U, and in our tests on such compounds so narrow a gap in r²SCAN+U was typically a seventh of HSE06's."], "on_the_method": {"known_error": "We have no test on magnets or on bands as narrow as its electrons' and holes', whose masses depend strongly on the functional and the U, and whose real carriers often hop as small polarons."}}, "run_times": {"this_property": ["r²SCAN+U single point with band energies, 6 runs (20 atoms, 405 k-points, spin-polarised): from 79 s (bands at 1 k-point) to 2.8 min (bands at 303 k-points) on 16 vCPUs (Intel Xeon), summing to 11 min.", "BoltzTraP2, band interpolation and Boltzmann transport (20 atoms, 8 bands, 642 irreducible k-points): 9 s on 4 vCPUs (AMD EPYC).", "Together these used 3.0 vCPU-hours."]}}